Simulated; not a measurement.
{"formula": "BaSc2Bi2S", "space_group": "P4/mmm", "property": "Bader charges", "method": {"name": "r²SCAN+rVV10, with Bader's analysis of the density", "program": "our DFT code", "known_error": "In our tests on over 100 crystals, our DFT code's and VASP's mean charges of an element differed by 0.01 e in the median, and by about 0.3 e at most, in perchlorates, where our DFT code's match a calculation with all the electrons."}, "notes": ["A Bader charge is not an oxidation state: in a salt it's usually smaller, and in an alloy it also counts how the atoms share the space.", "Our own script averages the atoms' charges, and gives any maximum of the density on a bond between two like atoms of a non-metal or metalloid to those atoms.", "Electrons between the atoms, as in an electride, count as an atom's unless the density has a maximum there.", "The values leave out spin–orbit coupling."], "values": {"mean_charges_e": {"Ba": 1.37, "Sc": 1.54, "Bi": -1.44, "S": -1.57}, "mean_basin_volumes_Å3": {"Ba": 30.5, "Sc": 12.2, "Bi": 45.6, "S": 26.8}}, "structure": {"cell": {"a": 4.905, "c": 7.188}, "sites": [["Ba", "1a", 0, 0, 0], ["Sc", "2e", 0, 0.5, 0.5], ["Bi", "2h", 0.5, 0.5, 0.233], ["S", "1b", 0, 0, 0.5]], "relaxed_in": "r²SCAN+rVV10", "starting_structure": "a calculated one from the Alexandria database"}, "ground_state": {"method": "r²SCAN+rVV10", "program": "our DFT code", "energy_above_hull_meV_per_atom": 7, "magnetic_order": "none"}, "run_times": {"this_property": ["Our DFT code, r²SCAN+rVV10 single point with Bader charges (6 atoms, 490 k-points): 11 s on 4 vCPUs (AMD EPYC)."]}}